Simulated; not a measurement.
{"material": "amorphous SiO₂/largely crystalline HfO₂ with an oxide layer of 75% Nb and 25% Sn", "family": "dipole layers between amorphous silica and largely crystalline hafnia", "design": {"dopant": "Nb", "codopant": "Sn", "share": 25}, "added_cations_1e14_per_cm2": {"Nb": 5.44, "Sn": 1.81}, "method": "Learned potentials made this structure. NEP89 quenched the two films, and PET-MAD relaxed them, and then, with every mass set to 25 u, melted the middle of the stack at 5000 K, held it at 3200 K for 4.5 ps, cooled it to 1400 K in 9 ps and then to 100 K, and relaxed it. r²SCAN at 500 eV (PAW, Γ point, dipole correction) then relaxed it for up to 12 steps, towards 0.12 eV/Å. Atoms tagged 0 stayed where the potentials put them, and those tagged 2 moved as one body. The undoped stacks' and crystalline oxides' values were calculated beforehand in the DFT code, with the same PAW files. A threshold shift is the vacuum step of a blank, which is the same stack with a layer of HfO₂, less this stack's.", "check_against_measurements": "This method missed its check: for six elements, differences between mean shifts were 0.32 V off, where 0.25 was allowed and predicting no change gives 0.44. That supports a large change's direction, and not its size. The other quantities are unchecked. No measured shift was compared for Nb. No measured shift was compared for Sn.", "limits": "There is no silicon channel, gate metal or fixed charge, and the layer was put at the interface by hand. The potentials have no explicit long-range electrostatics. PET-MAD's energies favour large dipoles more than r²SCAN's do, so it probably exaggerates differences between layers. The slab's free faces can set its gap. The melt's height is fixed by an assumed volume for each oxide, which the added thickness mostly repeats.", "note": "This is one small glass. Its step scatters from glass to glass by 0.6 to 1.2 V, depending on the layer, so only the mean of many is a prediction. A state's shares are as the DFT code divides it among the atoms, and another division would give other shares.", "zero_of_the_shifts": "The blank only adds HfO₂ to HfO₂, which should shift nothing, yet its vacuum step lies 0.26 ± 0.05 V from that of the stack with no layer, for an unknown cause. So the zero of these shifts is unsure by about that much, and those from the blank were mostly more negative than the measured ones. This layer's mean shift is negative from the blank and positive from the stack with no layer, so the calculation doesn't show which way it moves a threshold.", "threshold_shift_of_all_cells_V": {"mean": -0.261, "standard_error": 0.077, "cells": 123, "mean_from_the_stack_with_no_layer": 0.012}, "r2SCAN": {"vacuum_step_hafnia_less_silica_eV": -2.275, "slab_gap_eV": 2.168, "highest_filled_state_shares": {"O": 0.93, "Si": 0.07, "Hf": 0.0, "Nb": 0.0, "Sn": 0.0}, "lowest_empty_state_shares": {"O": 0.32, "Si": 0.01, "Hf": 0.02, "Nb": 0.65, "Sn": 0.0}, "threshold_shift_V": 0.775, "largest_force_left_eV_per_angstrom": 0.427, "dopants": {"Nb": {"effective_coordination_number": 4.44, "oxygen_bond_angstrom": 1.901, "share_of_its_oxygens_on_Si": 0.19, "share_of_its_oxygens_on_Hf": 0.62}, "Sn": {"effective_coordination_number": 4.81, "oxygen_bond_angstrom": 2.005, "share_of_its_oxygens_on_Si": 0.5, "share_of_its_oxygens_on_Hf": 0.4}}, "Si_O_Si_bridges": 42, "oxygens_on_one_Si": 11, "O_O_bonds": 0}, "structure_from_the_learned_potentials": {"cell_angstrom": [10.5, 10.5, 30.0], "elements": "O Si O O O O Si O O O Si O O O Si O O Si O Si O Si O O O Si O Si Si O Si Si O O O O Si O O O O O Si O O O O O Si Si Si Si O O O O O O O O Si O O Si Si Si O O Si O Si O O Hf O Hf Hf Hf Hf O Hf O Hf Hf O O Hf O Hf O Hf O Hf O O Hf O O O Hf O Hf O O O O O O O O O O Hf O O O O O O O O O O O Hf Hf Hf O Hf O O Hf O O O O Hf O Hf O Hf O O O O Nb Nb O Nb O O O O O O Nb Nb O O O O O O O O Sn Nb Sn O O O", "tags": "010100001001101001000101011101000010001111011110110101011011111010010011112211221221121212112222111112212221122121222111122212211112121112222121111111111111111111111111111", "positions_angstrom": [[2.121, 7.28, 5.419], [6.991, 9.335, 9.801], [10.264, 1.556, 8.154], [4.148, 2.996, 13.422], [2.691, 8.242, 7.908], [8.355, 8.876, 6.973], [4.831, 10.38, 6.303], [0.05, 10.174, 6.193], [0.465, 2.993, 16.864], [6.27, 8.581, 8.541], [0.687, 0.964, 6.93], [2.356, 8.66, 12.069], [1.254, 2.548, 10.248], [10.127, 7.461, 5.79], [2.119, 7.229, 11.397], [0.096, 8.623, 8.206], [5.405, 4.219, 6.569], [4.732, 5.724, 10.308], [1.073, 3.748, 7.759], [0.381, 2.865, 8.913], [3.674, 9.359, 5.724], [8.773, 3.459, 10.638], [3.021, 3.514, 5.896], [7.782, 8.46, 10.923], [0.8, 4.905, 5.435], [5.076, 3.449, 12.179], [6.271, 4.354, 12.831], [4.404, 2.11, 14.749], [0.868, 6.426, 6.003], [4.341, 4.307, 11.022], [1.425, 3.586, 6.183], [3.498, 0.993, 8.525], [4.831, 1.484, 5.828], [4.603, 10.494, 7.895], [8.066, 10.416, 9.239], [6.742, 6.724, 6.812], [9.913, 8.779, 6.744], [4.023, 2.496, 8.127], [3.538, 0.824, 10.132], [1.404, 3.682, 12.782], [7.793, 2.35, 9.987], [8.136, 4.826, 11.145], [6.857, 8.356, 7.055], [3.478, 6.671, 10.657], [1.397, 6.239, 12.499], [9.711, 3.859, 9.394], [5.984, 6.345, 11.12], [1.055, 6.288, 7.621], [1.18, 5.064, 13.63], [7.036, 5.561, 12.054], [1.317, 7.613, 8.511], [7.958, 8.267, 12.521], [0.813, 2.128, 5.78], [9.485, 8.564, 13.028], [2.126, 0.716, 7.673], [4.318, 0.187, 12.582], [1.099, 1.062, 12.417], [6.137, 9.443, 6.059], [7.322, 1.783, 7.308], [1.17, 7.349, 10.088], [4.822, 0.695, 11.149], [9.658, 2.757, 11.803], [2.334, 5.364, 14.777], [5.452, 5.758, 7.182], [7.853, 1.407, 8.676], [3.242, 7.932, 6.391], [4.287, 6.706, 6.575], [5.841, 10.131, 10.567], [4.372, 2.923, 6.584], [5.309, 5.519, 8.789], [0.773, 2.521, 11.841], [7.692, 6.718, 12.962], [2.676, 7.99, 16.215], [7.916, 5.76, 19.338], [2.582, 3.37, 22.56], [4.332, 4.784, 23.046], [4.192, 5.692, 19.175], [9.527, 3.038, 20.465], [4.332, 10.032, 23.059], [6.087, 5.896, 22.766], [6.217, 8.407, 20.452], [9.581, 3.367, 22.564], [0.832, 4.782, 23.046], [2.55, 8.504, 20.336], [2.953, 9.575, 18.613], [2.582, 0.644, 22.763], [9.676, 8.474, 20.482], [4.331, 8.658, 24.531], [4.296, 0.51, 19.129], [7.828, 3.409, 24.519], [2.975, 10.002, 16.426], [9.553, 4.432, 18.968], [9.583, 2.116, 24.148], [2.581, 8.618, 22.576], [4.329, 3.412, 24.517], [0.833, 10.03, 23.059], [3.165, 1.061, 14.87], [0.832, 9.696, 20.804], [4.2, 9.781, 20.917], [0.82, 5.768, 19.347], [0.801, 5.663, 17.178], [7.834, 4.782, 23.049], [0.832, 6.216, 24.577], [6.049, 9.928, 19.121], [4.333, 0.973, 24.576], [6.079, 3.372, 22.562], [6.08, 8.62, 22.576], [0.772, 4.474, 20.956], [7.846, 4.466, 20.941], [0.833, 0.972, 24.578], [0.835, 3.411, 24.517], [1.502, 9.669, 14.621], [2.583, 7.363, 24.155], [2.522, 4.479, 19.08], [7.838, 6.216, 24.58], [9.582, 0.639, 22.768], [6.084, 0.645, 22.766], [9.918, 8.096, 16.087], [2.63, 1.843, 18.695], [8.999, 0.109, 14.897], [7.951, 9.807, 20.876], [9.584, 5.894, 22.762], [9.58, 8.616, 22.574], [4.332, 6.217, 24.575], [6.079, 3.243, 20.451], [7.831, 10.03, 23.061], [6.083, 2.12, 24.146], [9.436, 1.637, 18.712], [2.576, 3.062, 20.466], [7.751, 1.961, 20.605], [7.248, 8.485, 16.028], [2.583, 2.121, 24.145], [4.517, 7.299, 20.325], [2.581, 5.896, 22.761], [2.472, 6.948, 18.801], [6.248, 2.115, 18.589], [7.764, 0.514, 19.105], [7.833, 0.971, 24.581], [9.584, 7.362, 24.155], [0.833, 8.658, 24.531], [6.084, 7.365, 24.157], [8.946, 9.363, 18.558], [7.828, 8.656, 24.533], [6.098, 4.794, 19.06], [7.866, 7.188, 20.829], [2.53, 6.22, 16.475], [6.481, 2.275, 16.663], [9.642, 7.031, 18.961], [10.117, 9.294, 14.664], [4.48, 0.585, 17.135], [5.926, 1.362, 14.753], [4.406, 2.029, 20.534], [5.561, 2.106, 11.423], [7.953, 3.346, 16.371], [4.828, 3.076, 16.009], [6.434, 9.918, 15.064], [0.791, 1.657, 18.088], [6.91, 7.444, 18.569], [8.392, 5.941, 17.066], [4.327, 4.516, 20.913], [4.151, 5.684, 17.128], [1.099, 0.197, 17.043], [0.879, 7.217, 20.748], [0.789, 2.066, 20.236], [7.223, 0.537, 16.799], [9.714, 4.532, 16.395], [8.419, 7.888, 17.343], [2.486, 10.364, 13.06], [6.97, 9.269, 13.357], [10.281, 4.969, 14.49], [4.756, 9.358, 15.188]]}, "structure_after_r2SCAN": {"cell_angstrom": [10.5, 10.5, 30.0], "elements": "O Si O O O O Si O O O Si O O O Si O O Si O Si O Si O O O Si O Si Si O Si Si O O O O Si O O O O O Si O O O O O Si Si Si Si O O O O O O O O Si O O Si Si Si O O Si O Si O O Hf O Hf Hf Hf Hf O Hf O Hf Hf O O Hf O Hf O Hf O Hf O O Hf O O O Hf O Hf O O O O O O O O O O Hf O O O O O O O O O O O Hf Hf Hf O Hf O O Hf O O O O Hf O Hf O Hf O O O O Nb Nb O Nb O O O O O O Nb Nb O O O O O O O O Sn Nb Sn O O O", "tags": "010100001001101001000101011101000010001111011110110101011011111010010011112211221221121212112222111112212221122121222111122212211112121112222121111111111111111111111111111", "positions_angstrom": [[2.121, 7.28, 5.419], [7.03, 9.32, 9.779], [10.264, 1.556, 8.154], [4.097, 2.832, 13.413], [2.691, 8.242, 7.908], [8.355, 8.876, 6.973], [4.831, 10.38, 6.303], [0.05, 10.174, 6.193], [0.41, 2.508, 16.503], [6.27, 8.581, 8.541], [0.687, 0.964, 6.93], [2.536, 8.374, 12.013], [1.267, 2.378, 10.17], [10.127, 7.461, 5.79], [2.09, 7.008, 11.323], [0.096, 8.623, 8.206], [5.405, 4.219, 6.569], [4.728, 5.579, 10.298], [1.073, 3.748, 7.759], [0.381, 2.865, 8.913], [3.674, 9.359, 5.724], [8.738, 3.295, 10.598], [3.021, 3.514, 5.896], [7.695, 8.385, 10.926], [0.8, 4.905, 5.435], [5.079, 3.363, 12.238], [6.176, 4.33, 12.967], [4.291, 1.819, 14.651], [0.868, 6.426, 6.003], [4.385, 4.146, 11.009], [1.425, 3.586, 6.183], [3.498, 0.993, 8.525], [4.831, 1.484, 5.828], [4.603, 10.494, 7.895], [8.186, 10.333, 9.246], [6.742, 6.724, 6.812], [9.913, 8.779, 6.744], [4.023, 2.496, 8.127], [3.588, 0.858, 10.135], [1.368, 3.389, 12.622], [7.796, 2.314, 9.736], [8.031, 4.568, 11.234], [6.857, 8.356, 7.055], [3.384, 6.402, 10.546], [1.3, 5.998, 12.354], [9.766, 3.864, 9.49], [5.937, 6.216, 11.167], [1.055, 6.288, 7.621], [1.102, 4.77, 13.421], [7.001, 5.446, 12.103], [1.317, 7.613, 8.511], [7.892, 8.206, 12.518], [0.813, 2.128, 5.78], [9.389, 8.674, 12.945], [2.126, 0.716, 7.673], [4.324, 0.138, 12.51], [1.1, 0.762, 12.255], [6.137, 9.443, 6.059], [7.489, 1.5, 7.121], [1.125, 7.323, 10.072], [4.888, 0.702, 11.122], [9.597, 2.426, 11.675], [2.269, 4.989, 14.556], [5.452, 5.758, 7.182], [7.999, 1.266, 8.526], [3.242, 7.932, 6.391], [4.287, 6.706, 6.575], [5.909, 10.177, 10.508], [4.372, 2.923, 6.584], [5.309, 5.519, 8.789], [0.72, 2.224, 11.714], [7.743, 6.625, 12.915], [2.365, 7.561, 15.955], [7.844, 5.231, 18.991], [2.521, 2.789, 22.187], [4.271, 4.203, 22.673], [4.187, 5.176, 18.817], [9.472, 2.495, 20.08], [4.27, 9.45, 22.686], [6.025, 5.315, 22.392], [6.156, 7.834, 20.092], [9.52, 2.785, 22.191], [0.77, 4.2, 22.673], [2.465, 7.964, 19.973], [2.845, 9.074, 18.262], [2.52, 0.063, 22.39], [9.585, 7.923, 20.112], [4.27, 8.076, 24.158], [4.262, -0.071, 18.769], [7.767, 2.828, 24.146], [2.808, 9.519, 16.116], [9.485, 3.897, 18.566], [9.522, 1.534, 23.775], [2.52, 8.037, 22.203], [4.267, 2.831, 24.144], [0.772, 9.449, 22.686], [3.026, 0.814, 14.78], [0.755, 9.15, 20.447], [4.122, 9.246, 20.53], [0.744, 5.236, 18.997], [0.709, 5.184, 16.869], [7.773, 4.201, 22.676], [0.77, 5.635, 24.204], [6.005, 9.378, 18.797], [4.271, 0.392, 24.203], [6.018, 2.791, 22.189], [6.018, 8.038, 22.203], [0.709, 3.907, 20.57], [7.8, 3.907, 20.562], [0.771, 0.391, 24.205], [0.774, 2.829, 24.144], [1.479, 9.348, 14.364], [2.521, 6.782, 23.782], [2.5, 3.958, 18.683], [7.776, 5.635, 24.206], [9.52, 0.058, 22.395], [6.023, 0.063, 22.392], [9.501, 8.001, 15.75], [2.602, 1.261, 18.204], [9.327, 0.432, 14.746], [7.878, 9.25, 20.543], [9.522, 5.313, 22.388], [9.519, 8.034, 22.201], [4.271, 5.636, 24.202], [6.017, 2.676, 20.091], [7.769, 9.448, 22.688], [6.021, 1.539, 23.773], [9.369, 1.118, 18.37], [2.545, 2.524, 20.056], [7.702, 1.415, 20.276], [6.729, 8.024, 15.961], [2.522, 1.539, 23.772], [4.422, 6.752, 20.014], [2.52, 5.315, 22.388], [2.401, 6.417, 18.461], [6.157, 1.522, 18.29], [7.699, -0.023, 18.777], [7.771, 0.39, 24.208], [9.522, 6.781, 23.782], [0.771, 8.076, 24.158], [6.023, 6.784, 23.784], [8.791, 8.796, 18.253], [7.766, 8.075, 24.16], [6.048, 4.198, 18.69], [7.82, 6.627, 20.505], [2.463, 5.803, 16.247], [6.501, 1.829, 16.387], [9.537, 6.493, 18.6], [10.073, 9.399, 14.558], [4.615, -0.252, 16.715], [5.777, 0.99, 14.596], [4.322, 1.461, 20.154], [5.693, 2.05, 11.515], [7.949, 2.916, 16.105], [4.776, 2.642, 15.984], [5.9, 9.472, 15.057], [0.712, 1.151, 17.692], [6.708, 6.83, 18.312], [8.299, 5.504, 16.667], [4.274, 3.948, 20.54], [4.159, 5.368, 16.8], [0.845, -0.384, 16.692], [0.797, 6.672, 20.387], [0.767, 1.541, 19.788], [7.222, 0.082, 16.487], [9.662, 4.075, 16.085], [8.198, 7.403, 16.965], [2.532, 10.101, 12.894], [6.854, 9.074, 13.448], [10.184, 4.645, 14.236], [4.248, 8.864, 14.661]]}, "run_times": ["melt and quench of 2 cells with the learned potential PET-MAD, 64 runs (171 atoms): 3,361 to 6,929 s each on 4 vCPUs (AMD EPYC, Intel Xeon).", "r²SCAN relaxation, 128 runs (171 atoms): 155 to 892 s each on 16 vCPUs (AMD EPYC, Intel Xeon).", "HSE06 single point, 4 runs (171 atoms): 633 to 824 s each on 16 vCPUs (AMD EPYC, Intel Xeon)."]}